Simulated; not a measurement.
{"formula": "Sn4BiSbTe2", "space_group": "P2/m", "property": "Mössbauer parameters", "of": {"nucleus": "119Sn"}, "method": {"name": "r²SCAN+rVV10", "program": "dft", "known_error": "In our tests its isomer shifts missed 27 measured ones by 0.12 mm/s on average, and its splittings were typically a quarter off, and too large for tin(II)."}, "notes": ["The parameters are for atoms at rest. Velocities are for the γ ray of 23.87 keV. The splitting has the sign of eQVzz, for the excited level's tabulated quadrupole moment Q of −132 mb (Stone, IAEA, INDC(NDS)-0833, 2021). A site's number counts its element's sites in the structure's order.", "The isomer shift is against CaSnO₃ or SnO₂, from the density at the nucleus by a straight line that is fitted to the measured shifts of 27 sites. How well it ranks similar crystals hasn't been tested.", "Spin–orbit coupling is left out, which can move the gradients at and beside Sn, Bi, Sb and Te. In our tests it moved some heavy elements' by next to nothing, and Bi's in Bi₂Se₃ by over half."], "structure": {"cell": {"a": 7.658, "b": 4.343, "c": 7.719, "beta": 109.2}, "sites": [["Sn", "2m", 0.2566, 0, 0.7606], ["Sn", "2n", 0.253, 0.5, 0.242], ["Bi", "1a", 0, 0, 0], ["Sb", "1e", 0.5, 0.5, 0], ["Te", "1f", 0, 0.5, 0.5], ["Te", "1g", 0.5, 0, 0.5]], "relaxed_in": "r²SCAN+rVV10", "starting_structure": "a calculated one from the Alexandria database"}, "values": {"sites": {"Sn1": {"isomer_shift_mm_per_s": 2.91, "quadrupole_splitting_mm_per_s": -0.13, "Vzz_1e21_V_per_m2": 1.61, "asymmetry": 0.04, "Vzz_axis": "at 53° to its shortest bond (to Sb)"}, "Sn2": {"isomer_shift_mm_per_s": 2.91, "quadrupole_splitting_mm_per_s": -0.18, "Vzz_1e21_V_per_m2": 2.15, "asymmetry": 0.33, "Vzz_axis": "at 25° to its shortest bond (to Sb)"}}, "mean_isomer_shift_mm_per_s": 2.91}, "ground_state": {"method": "r²SCAN+rVV10", "program": "dft", "energy_above_hull_meV_per_atom": 63, "magnetic_order": "none"}, "notes_on_the_results": {"notes": ["At Sn1, a coarser mesh of k-points changes the quadrupole splitting by 0.02 mm/s.", "At Sn2, a coarser mesh of k-points changes the quadrupole splitting by 0.03 mm/s.", "By Löwdin's projections, Sn1's valence shell holds 1.72 s and 2.19 p electrons, of which the p orbital along the axis of Vzz holds 0.72 electrons, and the two across it 0.73 each on average; Sn2's valence shell holds 1.72 s and 2.20 p electrons, of which the p orbital along the axis of Vzz holds 0.73 electrons, and the two across it 0.74 each on average. These counts move charge from anions to cations, so they compare only between sites with like neighbours, and to about 0.03 electron. In our tests an imbalance of under 0.2 electron followed the gradient poorly. In a few test crystals an s electron was worth about +3.6 mm/s of shift, and a p electron −0.4."]}, "run_times": {"this_property": ["r²SCAN+rVV10 single point with electric field gradients, 2 runs (8 atoms): 19 s (784 k-points) and 34 s (1,620 k-points) on 16 vCPUs (AMD EPYC).", "r²SCAN+rVV10 single point (8 atoms, 384 k-points): 20 s on 16 vCPUs (AMD EPYC).", "Together these used 19 vCPU-minutes."]}}